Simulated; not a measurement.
{"formula": "Y6ZnS4", "space_group": "Cmcm", "property": "electric field gradients and quadrupole couplings", "method": {"name": "r²SCAN", "program": "dft", "known_error": "In our tests on 74 crystals, 83 quadrupole couplings of various elements lay typically 10% from the measured ones, and within 25% four times in five, though small ones can be far off."}, "notes": ["The gradients are for atoms at rest. Vzz is the tensor's principal value of largest size. A coupling is the size of eQVzz/h, for the isotope's tabulated quadrupole moment Q (Stone, IAEA, INDC(NDS)-0833, 2021). A site's number counts its element's sites in the structure's order."], "caution": "Some of these results are doubtful; see the notes after them.", "structure": {"cell": {"a": 3.911, "b": 12.909, "c": 20.039}, "sites": [["Y", "4a", 0, 0, 0], ["Y", "4c", 0, 0.1654, 0.25], ["Y", "8f", 0, 0.2726, 0.5863], ["Y", "8f", 0, 0.4543, 0.1627], ["Zn", "4c", 0, 0.8387, 0.25], ["S", "8f", 0, 0.0905, 0.1225], ["S", "8f", 0, 0.3617, 0.0396]], "relaxed_in": "r²SCAN", "starting_structure": "a calculated one from the Alexandria database"}, "values": {"sites": {"Y1": {"Vzz_1e21_V_per_m2": -2.58, "asymmetry": 0.05}, "Y2": {"Vzz_1e21_V_per_m2": -2.18, "asymmetry": 0.5}, "Y3": {"Vzz_1e21_V_per_m2": -0.3, "asymmetry": 0.8}, "Y4": {"Vzz_1e21_V_per_m2": -2.9, "asymmetry": 0.0}, "Zn": {"Vzz_1e21_V_per_m2": 1.63, "asymmetry": 0.78, "Vzz_axis": "along a", "isotope": "67Zn", "quadrupole_coupling_size_MHz": 4.8, "highest_NQR_line_MHz": 1.32}, "S1": {"Vzz_1e21_V_per_m2": -0.86, "asymmetry": 0.26, "isotope": "33S", "quadrupole_coupling_size_MHz": 1.43, "highest_NQR_line_MHz": 0.726}, "S2": {"Vzz_1e21_V_per_m2": -0.28, "asymmetry": 0.93, "isotope": "33S", "quadrupole_coupling_size_MHz": 0.472, "highest_NQR_line_MHz": 0.268}}}, "ground_state": {"method": "r²SCAN", "program": "dft", "energy_above_hull_meV_per_atom": 0, "magnetic_order": "none"}, "notes_on_the_results": {"notes": ["At Y1, Y2, Y3, Y4, S1 and S2, a coarser mesh of k-points may change the gradient by up to a quarter, or by 0.04 × 10²¹ V/m² where it is small.", "Where the asymmetry is near 1, Vzz's sign and axis say little."]}, "run_times": {"this_property": ["r²SCAN single point with electric field gradients, 2 runs (22 atoms): 16 s (216 k-points) and 30 s (480 k-points) on 16 vCPUs (AMD EPYC)."]}}